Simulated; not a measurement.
{"formula": "Li4GeO4", "space_group": "Cmcm", "property": "band gap under pressure", "method": {"name": "r²SCAN, from cells of slightly less and more volume with the shape and atoms relaxed, at 0 K", "program": "dft", "known_error": "In our tests of r²SCAN on nine mostly stiff crystals without moments, the gap's dE/d ln V was on average 1.0 eV from the measured one and its dE/dP 7 meV per GPa, though a soft crystal's error per GPa can be many times that."}, "notes": ["The remaining notes are on the crystal's structure and ground state.", "The gap in r²SCAN is typically 20 to 30% too narrow, by our tests."], "caution": "The crystal's structure or ground state is in some doubt; see the notes after the results.", "structure": {"cell": {"a": 7.754, "b": 7.307, "c": 6.038}, "sites": [["Li", "8e", 0.1612, 0, 0], ["Li", "8g", 0.1474, 0.2721, 0.25], ["Ge", "4c", 0, 0.6601, 0.25], ["O", "8f", 0, 0.2042, 0.5067], ["O", "8g", 0.1951, 0.5366, 0.25]], "relaxed_in": "r²SCAN", "starting_structure": "a measured one from the Crystallography Open Database"}, "values": {"gap_slope_with_pressure_meV_per_GPa": 48.4, "gap_slope_with_log_volume_eV": -4.39, "least_direct_gap_slope_with_log_volume_eV": -4.39, "hydrostatic_bulk_modulus_GPa": 90.6}, "ground_state": {"method": "r²SCAN", "program": "dft", "energy_above_hull_meV_per_atom": 0, "band_gap_eV": 5.04, "magnetic_order": "none"}, "notes_on_the_results": {"notes": ["With 2% less and more volume (steps of 0.02 in ln V), and the shape and atoms relaxed, the pressure changes by +1.89 and −1.73 GPa, which is a bulk modulus of 90.6 GPa. Each 1% of volume changes a by 0.32%, b by 0.39% and c by 0.29%.", "The r²SCAN gap changes by +88 meV when squeezed and by −87 meV when stretched, so dE/d ln V is −4.39 eV and dE/dP is 48.4 meV per GPa.", "The gap stays direct, so the least direct gap has nearly the same slope.", "The remaining notes are on the crystal's structure and ground state.", "Learned potentials relaxed some other structures of this formula and put them higher, and DFT didn't calculate them, so one may still be lower."]}, "run_times": {"this_property": ["r²SCAN relaxation in a fixed cell, 6 runs (18 atoms, 216 k-points): from 9 s (1 step) to 18 s (4 steps) on 16 vCPUs (AMD EPYC), summing to 74 s.", "r²SCAN single point with band energies, 3 runs (18 atoms): from 12 s to 14 s (both of those: 60 k-points, bands at 42 k-points) on 4 vCPUs (Intel Xeon), summing to 39 s.", "Together these used 22 vCPU-minutes."]}}